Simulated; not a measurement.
{"formula": "C20H28CoNa2O26", "space_group": "P-1", "property": "surface energy and band edges", "of": {"face": "(1 1 1)", "termination": "HO3, with CH5O at 0.21 Å beneath it as cut"}, "method": {"name": "r²SCAN+U+rVV10 (U = 2.3 eV on Co) on a slab, with HSE06 for the band edges that are marked so", "program": "dft", "known_error": "Magnets with a gap are untested, and on ten faces of other crystals ionisation energies were on average 0.8 eV too low in r²SCAN and 0.4 eV off in HSE06, and up to 1.7 and 1.1 too low. No slab in those tests had a U."}, "notes": ["The slab was started in the crystal's magnetic order, and no other was tried at the face.", "Layers, chains or molecules can stay where the learned potential left them, with forces under the limit, so the outer atoms' moves are unsure.", "The moments are sizes, for each element's outermost atoms, however deep those lie. Each is within a sphere whose radius is about 0.4 of its atom's shortest bond, so a change in that bond at the face changes the value by that alone.", "The cut breaks only hydrogen bonds, 5.1 H···O (1.69 to 1.82 Å) per nm², for the two new faces together.", "In the slab's middle, the orbitals that have a U started from the crystal's own filling. Near its faces they went on from a thinner slab's, which had started from that too. The free atoms were slightly shaken. The outer ions' other fillings weren't searched, and one may lie lower.", "The slab is bare and stoichiometric. A learned potential (PET-OMat) chose its cut and starting positions, from which r²SCAN+U+rVV10 relaxed it, with its middle held. A reconstruction may have been missed.", "The remaining notes are on the crystal's structure and ground state.", "In our tests on oxides, the gap in r²SCAN with a U missed measured ones by 0.5 eV on average, and was about as often too wide as too narrow.", "r²SCAN+U+rVV10 can choose the wrong magnetic order, or give one to a crystal that really has none.", "With a U, an order of the d orbitals can distort a crystal far more than it really does."], "caution": "Some of these results are doubtful; see the notes after them.", "structure": {"cell": {"a": 7, "b": 10.229, "c": 10.647, "alpha": 86.66, "beta": 71.75, "gamma": 78.1}, "sites": [["Na", "2i", 0.3179, 0.6727, 1], ["Co", "1a", 0, 0, 0], ["H", "2i", 0.0364, 0.1601, 0.5019], ["H", "2i", 0.0409, 0.0611, 0.7399], ["H", "2i", 0.0606, 0.2265, 0.0773], ["H", "2i", 0.1227, 0.4982, 0.7484], ["H", "2i", 0.1391, 0.2243, 0.9212], ["H", "2i", 0.2125, 0.9368, 0.7403], ["H", "2i", 0.2377, 0.3994, 0.0766], ["H", "2i", 0.2928, 0.0646, 0.2543], ["H", "2i", 0.3122, 0.3985, 0.9235], ["H", "2i", 0.3337, 0.9388, 0.0772], ["H", "2i", 0.3704, 0.5013, 0.2674], ["H", "2i", 0.4091, 0.9394, 0.9215], ["H", "2i", 0.4585, 0.9377, 0.2552], ["H", "2i", 0.4637, 0.8415, 0.504], ["C", "2i", 0.0388, 0.2784, 0.3286], ["C", "2i", 0.1089, 0.6131, 0.5781], ["C", "2i", 0.1321, 0.722, 0.3431], ["C", "2i", 0.1775, 0.4988, 0.6417], ["C", "2i", 0.1812, 0.6141, 0.4383], ["C", "2i", 0.3115, 0.3853, 0.5776], ["C", "2i", 0.3152, 0.5006, 0.3742], ["C", "2i", 0.3628, 0.2754, 0.6706], ["C", "2i", 0.3831, 0.3861, 0.4378], ["C", "2i", 0.4692, 0.7204, 0.6575], ["O", "2i", 0.0197, 0.8373, 0.3894], ["O", "2i", 0.0311, 0.2019, 0.9986], ["O", "2i", 0.093, 0.3025, 0.2082], ["O", "2i", 0.0961, 0.9977, 0.7981], ["O", "2i", 0.1035, 0.1664, 0.3752], ["O", "2i", 0.1975, 0.6999, 0.224], ["O", "2i", 0.2974, 0.2992, 0.7914], ["O", "2i", 0.3032, 0.9122, 0.9986], ["O", "2i", 0.3272, 0.4372, 0.0004], ["O", "2i", 0.4047, 0.0005, 0.1954], ["O", "2i", 0.4047, 0.8365, 0.6122], ["O", "2i", 0.4109, 0.6964, 0.7758], ["O", "2i", 0.4701, 0.1625, 0.6233]], "relaxed_in": "r²SCAN+U+rVV10 (U = 2.3 eV on Co)", "starting_structure": "a measured one from the Crystallography Open Database", "slab": {"atoms": 231, "thickness_A": 17.9, "surface_cell": {"a": 10.76, "b": 11.14, "gamma": 81.7}}}, "values": {"surface_energy_J_per_m2": 0.2, "ionisation_energy_eV": 6.12, "electron_affinity_eV": 4.1, "ionisation_energy_hse06_eV": 6.63, "electron_affinity_hse06_eV": 3.79, "gap_at_face_eV": 2.02, "tensile_surface_stress_averaged_over_directions_N_per_m": 0.1, "outer_atoms_move_out_from_slab_middle_A": {"O": {"least": -0.2, "greatest": -0.04}, "H": -0.1}, "moment_within_spheres_of_topmost_atoms_μB": {"Co": 2.63}, "their_moment_within_spheres_in_the_crystal_μB": {"Co": 2.64}}, "ground_state": {"method": "r²SCAN+U+rVV10", "program": "dft", "energy_above_hull_meV_per_atom": 89, "magnetic_order": "ferromagnetic", "kind_of_order_is_decided_in_this_method": false}, "notes_on_the_results": {"notes": ["In HSE06 the crystal and the slab may have their open shells in different states, so its band edges are less sure.", "The remaining notes are on the crystal's structure and ground state.", "Its volume ends 6% smaller than in the measured structure from which it began. The calculation leaves out thermal and zero-point expansion.", "The crystal's relaxation began in space group C2/m with 77 atoms in the primitive cell, and didn't keep that symmetry.", "The magnetic order is undecided, since the lowest states are too close to rank with confidence. The spins lie 7.0 Å or more apart and hardly couple, so they would be paramagnetic at all but the lowest temperatures."]}, "run_times": {"this_property": ["The learned potential PET-OMat, first guess at the structure, which DFT may not use (77 atoms): 73 s on 4 vCPUs (AMD EPYC).", "The learned potential PET-OMat, screening and relaxations of candidate slabs, 4 runs: from 9 s (at most 96 atoms) to 24 min (at most 200 atoms, 8 faces) on 16 vCPUs (AMD EPYC), summing to 38 min.", "r²SCAN+U+rVV10 relaxation in a fixed cell, 6 runs (spin-polarised): from 2.1 min (77 atoms, 16 k-points, 8 steps) to 19 min (154 atoms, 4 k-points, cell with vacuum, 12 steps) on 16 vCPUs (Intel Xeon), summing to 58 min.", "r²SCAN+U+rVV10 single point, 8 runs (spin-polarised): from 37 s (77 atoms, 20 k-points) to 5.3 min (231 atoms, 4 k-points, cell with vacuum) on 16 vCPUs (Intel Xeon), summing to 19 min.", "r²SCAN+U+rVV10 single point with band energies, 3 runs (spin-polarised): from 30 s (77 atoms, 12 k-points, bands at 1 k-point) to 13 min (231 atoms, 4 k-points, bands at 14 k-points, cell with vacuum) on 16 vCPUs (Intel Xeon), summing to 23 min.", "HSE06 single point with band energies (77 atoms, 12 k-points, bands at 1 k-point, spin-polarised): 77 s on 32 vCPUs (AMD EPYC).", "HSE06 single point, 2 runs (154 atoms, 4 k-points, spin-polarised, cell with vacuum): 17 to 23 min each on 16 vCPUs (Intel Xeon).", "Together these used 48 vCPU-hours.", "These runs were for 2 cuts of its faces together."]}}